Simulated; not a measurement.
{"formula": "NiSn2Te2F2", "space_group": "P-4m2", "property": "electric field gradients and quadrupole couplings", "method": {"name": "r²SCAN", "program": "our DFT code", "known_error": "In our tests on 74 crystals, 83 quadrupole couplings of various elements lay typically 10% from the measured ones, and within 25% four times in five, though small ones can be far off."}, "notes": ["The gradients are for atoms at rest. Vzz is the tensor's principal value of largest size. A coupling is the size of eQVzz/h, for the isotope's tabulated quadrupole moment Q (Stone, IAEA, INDC(NDS)-0833, 2021). A site's number counts its element's sites in the structure's order.", "Spin–orbit coupling is left out, which can move the gradients at and beside Sn and Te. In our tests it moved some heavy elements' by next to nothing, and Bi's in Bi₂Se₃ by over half.", "The gradient at Ni is less sure than the known error says. In our repeats of gradients over 0.3 × 10²¹ V/m² that passed our other checks, our DFT code's and VASP's sizes differed by over a quarter at 17 of 48 sites of Ni and 12 of 44 of Ir, against 4% of all others."], "caution": "Some of these results are doubtful; see the notes after them.", "structure": {"cell": {"a": 4.012, "c": 9.201}, "sites": [["Ni", "1a", 0, 0, 0], ["Sn", "2g", 0, 0.5, 0.3365], ["Te", "2g", 0, 0.5, 0.8416], ["F", "1c", 0.5, 0.5, 0.5], ["F", "1d", 0, 0, 0.5]], "relaxed_in": "r²SCAN", "starting_structure": "a calculated one from the Open Quantum Materials Database"}, "values": {"sites": {"Ni": {"Vzz_1e21_V_per_m2": 2.9, "asymmetry": 0.0, "Vzz_axis": "along c", "isotope": "61Ni", "quadrupole_coupling_size_MHz": 11.4, "highest_NQR_line_MHz": 5.68}, "Sn": {"Vzz_1e21_V_per_m2": 6.66, "asymmetry": 0.44}, "Te": {"Vzz_1e21_V_per_m2": 9.0, "asymmetry": 0.38}, "F1": {"Vzz_1e21_V_per_m2": 0.33, "asymmetry": 0.0}, "F2": {"Vzz_1e21_V_per_m2": 0.68, "asymmetry": 0.0}}}, "ground_state": {"method": "r²SCAN", "program": "our DFT code", "energy_above_hull_meV_per_atom": 209, "magnetic_order": "none"}, "notes_on_the_results": {"notes": ["By Löwdin's projections, Ni's d orbitals hold 8.91 electrons, and dxy + dx²−y² − (dxz + dyz)/2 − dz² is +0.08, with z along the axis of Vzz. These counts move charge from anions to cations, so they compare only between sites with like neighbours, and to about 0.03 electron. A positive imbalance makes Vzz more positive, but uneven p orbitals, which aren't counted, often outweigh it.", "At Sn, Te, F1 and F2, a coarser mesh of k-points may change the gradient by up to a quarter, or by 0.04 × 10²¹ V/m² where it is small."]}, "run_times": {"this_property": ["Our DFT code, r²SCAN single point with electric field gradients (7 atoms, 2,700 k-points): 21 s on 16 vCPUs (AMD EPYC).", "Our DFT code, r²SCAN single point with electric field gradients (7 atoms, 1,210 k-points): 38 s on 4 vCPUs (AMD EPYC).", "Our DFT code, r²SCAN single point (7 atoms, 576 k-points): 28 s on 4 vCPUs (AMD EPYC).", "Together these used 10 vCPU-minutes."]}}